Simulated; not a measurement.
{"formula": "ZnFeSn2O6", "space_group": "P1", "property": "quasiparticle band gap", "method": {"name": "G₀W₀ from HSE06, without phonons or spin–orbit coupling, but for the values that name the coupling", "program": "VASP 6.6.1", "known_error": "In our tests on 15 magnetic insulators of 3d metals, G₀W₀ from HSE06 was within 0.45 eV of the measured gap, mostly an optical one, in five of divalent manganese, and 0.8 to 1.8 eV too wide in the others, but in one more, which r²SCAN leaves nearly without a gap, it was 1.1 eV too narrow."}, "notes": ["The d orbitals of Fe are filled as in the ground state, but neither HSE06 nor G₀W₀ has a U.", "Whether the gap is direct is judged in the zone of the magnetic cell, which is twice as large as the crystal's primitive cell and folds its bands.", "VASP gives the quasiparticle levels, in the ground state's magnetic order, and our own scripts extrapolate them in k-points and basis and interpolate them between k-points.", "The remaining notes are on the crystal's structure and ground state.", "r²SCAN+U can choose the wrong magnetic order, or give one to a crystal that really has none.", "With a U, an order of the d orbitals can distort a crystal far more than it really does."], "caution": "Some of these results are doubtful; see the notes after them.", "structure": {"cell": {"a": 5.286, "b": 5.332, "c": 5.591, "alpha": 91.9, "beta": 116.69, "gamma": 119.45}, "sites": [["Zn", "1a", 0, 0, 0], ["Fe", "1a", 0.4547, 0.7175, 0.178], ["Sn", "1a", 0.0335, 0.5078, 0.5464], ["Sn", "1a", 0.4326, 0.2068, 0.645], ["O", "1a", 0.2329, 0.797, 0.3567], ["O", "1a", 0.2347, 0.9177, 0.8388], ["O", "1a", 0.527, 0.601, 0.8465], ["O", "1a", 0.5495, 0.4022, 0.3572], ["O", "1a", 0.9176, 0.3042, 0.8366], ["O", "1a", 0.9525, 0.1221, 0.3519]], "relaxed_in": "r²SCAN+U (U = 2.5 eV on Fe)", "starting_structure": "a calculated one, made by putting other elements into a structure from the Materials Project or the Crystallography Open Database and relaxing it with the learned potential PET-OMat"}, "values": {"band_gap_eV": 1.59, "gap_type": "direct, or nearly so", "least_direct_gap_eV": 1.59, "numerical_error_eV": 0.17, "band_gap_with_spin_orbit_eV": 1.6, "band_gap_in_HSE06_eV": 1.18, "quasiparticle_weight_at_valence_top": 0.76, "quasiparticle_weight_at_conduction_bottom": 0.84}, "ground_state": {"method": "r²SCAN+U", "program": "our DFT code", "energy_above_hull_meV_per_atom": 42, "band_gap_eV": 0.67, "band_gap_with_spin_orbit_eV": 0.67, "magnetic_order": "antiferromagnetic", "kind_of_order_is_decided_in_this_method": false}, "notes_on_the_results": {"notes": ["Other k-points, in another valley or along a flat band, lie so near an edge in energy that whether the gap is direct is too close to tell.", "By their charge within the atoms' spheres, the states at the top are 82% Fe d, and those at the bottom 23% O s and 17% Sn s. At the k-points that were calculated, the lowest empty level with 35% or more of its charge in d orbitals lies 3.23 eV above the bottom. It has 48% in them, with most on Fe. In HSE06 that margin is 2.72 eV. In these runs HSE06's own gap is 1.18 eV. The electrons' permittivity ε∞, in the RPA on HSE06's orbitals, is 3.8 on the finest mesh, and 4.0 on the one before. The quasiparticles' weights Z are 0.76 at the top and 0.84 at the bottom.", "Convergence: meshes of 4 and 8 k-points, with the screening and the empty bands cut off at 100 eV, put the two edge states 1.32 eV apart. Extrapolating the mesh changes that by 0.00 eV, and extrapolating the basis by +0.26 eV. These steps are numerical, and only their sum is G₀W₀'s gap. The basis's effect was found by G₀W₀ from r²SCAN+U on a coarse mesh, in the chemical cell with parallel spins, with cutoffs of up to 400 eV, and carried to these states by a fit on their orbitals. The gap's numerical error is about ±0.17 eV, mostly from the basis.", "With spin–orbit coupling and the spins along c, the gap is 1.60 eV and the lowest empty d level lies 3.22 eV above the bottom. The shifts are those of like states in self-consistent r²SCAN+U, at the edges' k-points and others near them in energy. That run has a U of 4 eV, starts from the collinear filling of the d orbitals, and tries no other.", "The remaining notes are on the crystal's structure and ground state.", "The crystal's relaxation began in space group R3 with 10 atoms in the primitive cell, and didn't keep that symmetry.", "The lowest calculated mixture of competing phases rests on the fitted energy of Fe, with which that metal's compounds are usually off by 0.1 eV for each of its atoms, and seldom by over 0.3. Alloys and other metal-rich compounds of Fe are left out in r²SCAN+U, and one of them might lower the mixture.", "The magnetic order is undecided, since the lowest states are too close to rank with confidence.", "The gap depends on the order: in r²SCAN+U and on the same k-points, another state, with a net moment of 4.0 μB per formula unit, has a gap that is 0.08 eV narrower."]}, "run_times": {"this_property": ["Our DFT code, r²SCAN+U single point with band energies (20 atoms, 196 k-points, bands at 1 k-point, spin-polarised): 41 s on 16 vCPUs (Intel Xeon)."]}}